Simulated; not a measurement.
{"formula": "K2BaPa2O7", "space_group": "I4/mmm", "property": "refractive index and optical absorption", "method": {"name": "r²SCAN with spin–orbit coupling, by independent particles, with the shift that would give HSE06's gap without the coupling, and without excitons, local fields or phonons", "program": "dft", "known_error": "In our tests it missed 15 measured gaps of compounds of Tl, Pb or Bi by 0.4 eV on average, mostly too low, and eight refractive indices were 4% too high."}, "notes": ["Each transition is smeared by 0.1 eV, which limits how well an onset is placed.", "r²SCAN misplaces the f levels of Pa, so the transitions from or to them are unreliable.", "The remaining notes are on the crystal's structure and ground state.", "Few compounds of Pa have been made, so a missing competing phase is likelier than usual.", "Where empty 5f levels set the gap, that in r²SCAN can be far narrower than a hybrid functional's, and we haven't tested it against measurement.", "With spin–orbit coupling a gap in r²SCAN is usually too narrow, so it needn't be nearer the real one than the gap without."], "values": {"refractive_index_at_long_wavelengths": 1.85, "electronic_permittivity": 3.41, "refractive_index_at_589_nm": 1.88, "refractive_index_at_589_nm_by_polarisation": {"across c": 1.86, "along c": 1.91}, "birefringence_at_long_wavelengths": 0.043, "birefringence_at_589_nm": 0.044, "abbe_number": 40, "onset_of_direct_absorption_at_1_per_μm_eV": 5.06, "onset_above_band_gap_eV": 0.51, "onset_of_direct_absorption_at_10_per_μm_eV": 5.9, "direct_absorption_at_589_nm_per_μm": 0, "efficiency_of_an_ideal_solar_cell_0.5_μm_thick_by_direct_absorption_percent": 0.0}, "structure": {"cell": {"a": 4.407, "c": 22.429}, "sites": [["K", "4e", 0, 0, 0.1946], ["Ba", "2a", 0, 0, 0], ["Pa", "4e", 0, 0, 0.4007], ["O", "2b", 0, 0, 0.5], ["O", "4e", 0, 0, 0.3111], ["O", "8g", 0, 0.5, 0.0884]], "relaxed_in": "r²SCAN", "starting_structure": "a guess, made by putting other elements into another crystal's structure, and relaxing or resizing it with learned potentials"}, "ground_state": {"method": "r²SCAN", "program": "dft", "energy_above_hull_meV_per_atom": 0, "magnetic_order": "none"}, "notes_on_the_results": {"notes": ["Every transition is moved up by 1.51 eV, which without the coupling would make the least direct gap 5.03 eV, as in HSE06. The coupling narrows r²SCAN's least direct gap by 0.43 eV, to 3.09 eV, which the shift makes 4.60 eV. It narrows r²SCAN's band gap by 0.48 eV, and the same change turns the 5.03 eV in HSE06 into 4.55 eV.", "Direct absorption that is under 1 per μm, but can still matter in a thick piece, begins at the least direct gap of 4.60 eV.", "Some polarisation reaches 1 per μm at 5.03 eV, and at 5.16 eV all of them do, a spread of 0.13 eV. By axis, it is first reached at 5.03 eV across c and 5.16 eV along c.", "Up to 12 eV, the mean ε₂, smoothed by 0.1 eV, has a peak of 4.9 at 9.7 eV.", "Without the coupling, by the same functional and shift, absorption would reach 1 per μm at 5.41 eV, which is 0.38 eV above its band gap of 5.03 eV; the spread between polarisations would be 0.21 eV; the index at 589 nm would be 1.88; the Abbe number would be 39.5; a film's efficiency would be 0.0%."]}, "run_times": {"this_property": ["r²SCAN single point (12 atoms, 49 k-points): 11 s on 4 vCPUs (Intel Xeon).", "HSE06 single point with band energies (12 atoms, 25 k-points, bands at 4 k-points): 44 s on 16 vCPUs (Intel Xeon).", "r²SCAN+SOC single point with band energies (12 atoms, 49 k-points, with a search for the band edges over many further k-points): 8 s on 16 vCPUs (AMD EPYC).", "r²SCAN+SOC single point with independent-particle optics (12 atoms, 64 k-points, 8,000-point k-mesh for the optics, 146 empty bands): 34 min on 32 vCPUs (Intel Xeon).", "r²SCAN single point with independent-particle optics (12 atoms, 64 k-points, 8,000-point k-mesh for the optics, 121 bands): 2.1 min on 16 vCPUs (Intel Xeon).", "r²SCAN single point with independent-particle optics (12 atoms, 100 k-points, 50-point k-mesh for the optics, 121 bands, k·p interpolation between the k-points): 83 s on 4 vCPUs (Intel Xeon).", "Together these used 19 vCPU-hours."]}}